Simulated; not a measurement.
{"property": "core-level binding energies and their shifts (XPS)", "surface": "bare Cu(111)", "species": "HCOOH (formic acid), adsorbed whole. 1 of its O is bonded to 1 Cu of the surface.", "structure_from": "r²SCAN+rVV10 in our DFT code relaxed it, after a search with a learned potential. It's the lowest structure found in which the adsorbate stays whole, and its reactions, which may lead lower, weren't searched for. In that functional it lies at -0.60 eV from the clean slab and the free adsorbate.", "series": ["Core levels after adsorption of the carboxylic acids, RCOOH, on bare Cu(111), changing the group R", "Core levels after adsorption of HCOOH on the close-packed faces of bare metals, changing the metal", "Core levels after adsorption of HCOOH on the metals, nitrides and oxides that meet in selective deposition, changing the surface"], "slab": "The slab was cut from the bulk crystal, with 4 atomic layers. The lowest 2 are held at the bulk's places. Here its cell has 64 Cu, 2 O, C and 2 H in all, on 0.88 nm², which makes 1.14 of the added species per nm².", "definition": "A binding energy is the energy that takes one electron out of that atom's core shell, with the other electrons relaxed and the nuclei held, as in the main line of an X-ray photoelectron spectrum (XPS). It counts from the Fermi level. For a shift from a gas, the clean face's work function is added. A shift is this line less the other, so that a positive one is a higher binding energy. Its initial-state part is the change in the depth of the shell's Kohn–Sham level without a hole, and its final-state part is the rest, which is negative where the hole is better screened. Satellites, multiplets and vibrations are left out.", "method": "Plane-wave PAW DFT in VASP 6.6.1, in r²SCAN, RPBE and PBEsol, all on that one structure, with a cutoff of 450 eV, real-space projectors, Gaussian smearing of 0.15 eV, a shifted 4×4 mesh, and the Coulomb kernel cut off across the vacuum. The PAW files are Cu, O, C and H. Each energy is the difference of two self-consistent total energies, with and without the hole (ΔSCF). The hole is spherical and has no spin, and the rest of the core is frozen. The runs have no spin. The electron goes to the Fermi level. Our own classical correction, for a charge and its mirror image with the calculated dipole, takes out the repulsion of the hole's periodic images. Charges are Bader's, from critic2, and count the hole's own. They're only a rough guide to a shift, since a hole makes its atom's basin swell, and the border between two atoms of one element moves easily. So a species' gain of Bader electrons overstates what the hole draws from the slab, most of all where its atom is bonded to the surface. A bond here is a distance within about 0.4 Å of the sum of two covalent radii.", "scale": "The calculation gives only differences, so each functional is made to match one measured line of each element, which no shift depends on: O 1s at 539.9 eV in H2O gas (as given by Ozaki et al., 2016); C 1s at 290.84 eV in CH4 gas (as given by Wang and Chong, 2025); Cu 2p3/2 at 932.7 eV from the Fermi level in copper (as given by the X-Ray Data Booklet).", "known_errors": "Our lab check was on faces of metals, clean and with atoms or small molecules. r²SCAN missed 19 measured shifts of the substrate's own top atoms by 0.07 eV on average, or 20% of their mean size (RPBE by 0.06 eV and PBEsol by 0.06 eV), and by 0.1 at most, and had the right sign in 15 of the 15 of 0.2 eV or more. It missed 34 binding energies by 0.20 eV on average, or 0.05% (RPBE by 0.26 eV and PBEsol by 0.27 eV), and by 0.7 at most. In a change of those from one species or surface to another it missed by 0.29 eV, or 23% of the changes' mean size. That met our own marks. On the molecules by which we chose the PAW files, r²SCAN's shifts differed on average from those of all-electron PySCF, whose whole core relaxes, by 0.03 eV for O (2%; 8 molecules; 0.05 eV in the final-state part alone), 0.05 eV for C (1%; 10 molecules; 0.03 eV in the final-state part alone) and 0.09 eV for Cu (16%; 3 molecules; 0.10 eV in the final-state part alone). In tests on Al, Cu or Ru, a line moved by 0.02 eV on average and 0.07 at most with the holes twice as far apart, at the same coverage (6 holes, in PBEsol); by 0.01 eV on average and 0.02 at most with a finer k-mesh (6 holes, in PBEsol); by 0.04 eV on average and 0.14 at most with a cutoff of 600 eV and exact projectors (6 holes, in r²SCAN). At the top of a tall species the holes' distance moved one by 0.11 eV. No thicker slab of a metal was tested. No shift of a surface species from a free molecule was checked against measurements, and such a one also has the error of the face's vacuum level. The lines are for this coverage, and include the field of the species in the other cells. In three PBEsol tests outside metals, a quarter of the coverage moved a line by 0.14 to 0.37 eV, or 14 to 27% of the species' change to the vacuum level. A line also depends on its structure: bonds 0.02 Å shorter moved one molecule's Hf 4f by 0.22 eV.", "substrate": {"about": "Its own lines are of a hole in a supercell of 64 atoms of the bulk crystal, at the slab's calculated lattice. The scales' crystals have lattices of their own, so even a pure metal's line can differ a little from the one that sets its scale.", "binding_energy_eV": {"Cu 2p3/2": {"r²SCAN": 932.8, "RPBE": 932.81, "PBEsol": 932.81}}, "clean_face's_work_function_eV": {"r²SCAN": 4.85, "RPBE": 4.61, "PBEsol": 4.92}, "work_function_with_the_species_in_r²SCAN_eV": 4.17}, "lines": [{"line": "O 1s", "atom": "O1", "which_is": "O in HCOOH, bonded to C, and to Cu of the surface", "atoms_like_it_with_itself": 1, "bond_lengths_ang": {"C": [1.22], "surface Cu": [2.1]}, "height_over_the_clean_face's_outermost_heavy_atom_ang": 2.2, "binding_energy_eV": {"r²SCAN": 532.27, "RPBE": 532.15, "PBEsol": 532.23}, "shifts": [{"from": "free HCOOH's O bonded to C", "eV": {"r²SCAN": -1.75, "RPBE": -2.04, "PBEsol": -1.81}, "initial-state_part_in_r²SCAN_eV": 1.59, "final-state_part_in_r²SCAN_eV": -3.34}], "in_r²SCAN": {"bader_charge_without_and_with_the_hole_e": [-1.21, -0.75], "species'_gain_of_bader_electrons_with_the_hole": 0.64, "correction_for_the_hole's_images_already_included_eV": -0.01}}, {"line": "C 1s", "atom": "C2", "which_is": "C in HCOOH, bonded to H and 2 O", "atoms_like_it_with_itself": 1, "bond_lengths_ang": {"H": [1.1], "O": [1.22, 1.31]}, "height_over_the_clean_face's_outermost_heavy_atom_ang": 3.1, "binding_energy_eV": {"r²SCAN": 287.68, "RPBE": 287.45, "PBEsol": 287.53}, "shifts": [{"from": "free HCOOH's C bonded to H and 2 O", "eV": {"r²SCAN": -3.2, "RPBE": -3.38, "PBEsol": -3.14}, "initial-state_part_in_r²SCAN_eV": 1.28, "final-state_part_in_r²SCAN_eV": -4.48}], "in_r²SCAN": {"bader_charge_without_and_with_the_hole_e": [1.62, 0.38], "species'_gain_of_bader_electrons_with_the_hole": 0.95, "correction_for_the_hole's_images_already_included_eV": 0.0}}, {"line": "O 1s", "atom": "O3", "which_is": "O in HCOOH, bonded to H and C", "atoms_like_it_with_itself": 1, "bond_lengths_ang": {"H": [1.0], "C": [1.31]}, "height_over_the_clean_face's_outermost_heavy_atom_ang": 3.0, "binding_energy_eV": {"r²SCAN": 533.61, "RPBE": 533.53, "PBEsol": 533.51}, "shifts": [{"from": "free HCOOH's O bonded to H and C", "eV": {"r²SCAN": -2.29, "RPBE": -2.51, "PBEsol": -2.33}, "initial-state_part_in_r²SCAN_eV": 0.97, "final-state_part_in_r²SCAN_eV": -3.26}], "in_r²SCAN": {"bader_charge_without_and_with_the_hole_e": [-1.22, -0.8], "species'_gain_of_bader_electrons_with_the_hole": 0.66, "correction_for_the_hole's_images_already_included_eV": -0.04}}, {"line": "Cu 2p3/2", "atom": "Cu4", "which_is": "surface Cu bonded to 9 Cu, and to O of the species", "atoms_like_it_with_itself": 1, "bond_lengths_ang": {"Cu": "2.53 to 2.58", "species O": [2.1]}, "height_over_the_clean_face's_outermost_heavy_atom_ang": 0.1, "binding_energy_eV": {"r²SCAN": 932.45, "RPBE": 932.46, "PBEsol": 932.46}, "shifts": [{"from": "the substrate's own line", "eV": {"r²SCAN": -0.35, "RPBE": -0.35, "PBEsol": -0.35}, "initial-state_part_in_r²SCAN_eV": -0.31, "final-state_part_in_r²SCAN_eV": -0.04}], "in_r²SCAN": {"bader_charge_without_and_with_the_hole_e": [0.17, 0.67], "correction_for_the_hole's_images_already_included_eV": 0.0}}], "agreement_of_the_functionals": {"shifts_whose_sign_they_agree_on": 4, "shifts_whose_sign_they_disagree_on": 0, "their_mean_span": "0.19 eV, or 10% of the shifts' mean size"}, "clean_face's_top_atoms'_binding_energies_in_r²SCAN_eV": ["Cu bonded to 9 Cu, 0.0 Å deep: 932.48", "Cu bonded to 12 Cu, 2.0 Å deep: 932.77"], "structure": {"about": "In Å, with z along the outward normal. The atoms with lines are numbered, and the rest of the species and the slab's nearest atoms follow.", "cell_ang": [[10.07, 0.0, 0.0], [-5.035, 8.721, 0.0], [0.0, 0.0, 21.0]], "atoms": ["O1 0.00 0.00 0.00", "C2 0.02 0.82 0.90", "O3 0.03 2.12 0.79", "Cu4 0.00 0.25 -2.08", "H 0.02 2.38 -0.18", "H 0.03 0.51 1.96", "Cu 1.26 2.44 -2.24", "Cu -1.27 2.44 -2.24", "Cu 2.53 0.24 -2.23", "Cu -2.54 0.24 -2.23", "Cu 1.27 -1.96 -2.23", "Cu -1.28 -1.96 -2.23", "Cu -1.24 0.95 -4.22", "Cu 1.25 0.95 -4.22", "Cu 0.00 -1.20 -4.22", "Cu -0.01 4.60 -2.21"]}, "run_times": ["the ground state of a slab in VASP, in PBEsol and then RPBE and then r²SCAN (69 atoms): 1,643 s on 16 vCPUs (AMD EPYC).", "a core hole of a slab in VASP, in PBEsol and then RPBE and then r²SCAN, 4 runs (69 atoms): 1,751 to 2,749 s each on 16 vCPUs (AMD EPYC, Intel Xeon)."]}